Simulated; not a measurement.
{"formula": "Hg3AsS4Cl", "space_group": "P6_3mc", "property": "Seebeck coefficient against doping and temperature", "of": {"carriers": "electrons"}, "method": {"name": "Boltzmann equation at a constant relaxation time, on HSE06's bands with spin–orbit coupling, as our own script fitted them to its levels and r²SCAN's", "program": "The DFT code and BoltzTraP2 26.3.1", "known_error": "In our only tests with gaps over 1 eV in r²SCAN, on three oxides and TiCoSb, whose gaps reach 2.2 eV, it fell short of all 14 measured coefficients, typically by a third. Our checks add no k-points between the lines that a note describes, so a value can occasionally be off by several times what they show, above all where many bands cross near an edge, as in a supercell."}, "notes": ["Each mass is that of one parabolic band with as many electrons and the same conductivity or Seebeck coefficient.", "The values without an axis are for grains of all orientations side by side.", "While one sign of carrier conducts, the coefficient depends on how the relaxation time changes with energy, and not on its length. The second set of values has scattering in proportion to the density of states, which in doped crystals missed measurements by more, nearly always falling short, and sometimes had the wrong sign.", "The highest power factor is sought among the dopings of 10¹⁷ to 10²¹ per cm³ that give the coefficient the carriers' own sign, and leave the Fermi level within 0.5 eV of the gap.", "Doping only moves the Fermi level in the static crystal's bands, which is crude at 10²¹ per cm³. Phonon drag and polarons are left out, and whether the crystal can be so doped or so heated isn't calculated.", "The remaining notes are on the crystal's structure and ground state.", "The gap in r²SCAN is typically 20 to 30% too narrow, by our tests."], "caution": "The crystal's structure or ground state is in some doubt; see the notes after the results.", "structure": {"cell": {"a": 7.511, "c": 9.263}, "sites": [["Hg", "6c", 0.4967, 0.5033, 0], ["As", "2a", 0, 0, 0.0166], ["S", "2b", "1/3", "2/3", 0.1349], ["S", "6c", 0.1487, 0.8513, 0.3853], ["Cl", "2b", "1/3", "2/3", 0.7115]], "relaxed_in": "r²SCAN", "starting_structure": "a measured one from the Crystallography Open Database"}, "values": {"net_doping_per_cm3": [1e+18, 1e+19, 1e+20, 1e+21], "seebeck_coefficient_microvolt_per_K": {"300 K": [-436, -242, -75, null], "600 K": [-513, -316, -130, null], "900 K": [-558, -360, -170, null]}, "seebeck_coefficient_with_scattering_by_density_of_states_microvolt_per_K": {"300 K": [-401, -211, -56, null], "600 K": [-480, -284, -100, null], "900 K": [-521, -324, -132, null]}, "seebeck_coefficient_by_axis_microvolt_per_K": {"a": {"300 K": [-436, -241, -73, null], "600 K": [-510, -313, -127, null], "900 K": [-554, -356, -165, null]}, "c": {"300 K": [null, null, null, null], "600 K": [null, null, null, null], "900 K": [null, null, null, null]}}, "conductivity_over_relaxation_time_1e18_per_ohm_m_s": {"300 K": [0.073, 0.73, 6.6, null], "600 K": [0.068, 0.67, 6.3, null], "900 K": [0.063, 0.62, 5.9, null]}, "conductivity_over_relaxation_time_by_axis_1e18_per_ohm_m_s": {"a": {"300 K": [0.1, 0.99, 8.9, null], "600 K": [0.091, 0.9, 8.3, null], "900 K": [0.083, 0.82, 7.7, null]}, "c": {"300 K": [null, null, null, null], "600 K": [null, null, null, null], "900 K": [null, null, null, null]}}, "fermi_level_above_the_conduction_band_bottom_eV": {"300 K": [-0.07, 0.0, 0.11, null], "600 K": [-0.19, -0.07, 0.1, null], "900 K": [-0.33, -0.15, 0.07, null]}, "conductivity_mass_in_electron_masses": {"300 K": [0.38, 0.39, 0.42, null], "600 K": [0.42, 0.42, 0.45, null], "900 K": [0.45, 0.45, 0.48, null]}, "seebeck_mass_in_electron_masses": {"300 K": [0.64, 0.63, 0.56, null], "600 K": [0.58, 0.58, 0.54, null], "900 K": [0.55, 0.55, 0.53, null]}, "highest_power_factor_over_relaxation_time_1e10_W_per_m_K2_s": {"300 K": 5.1, "600 K": 11, "900 K": 17}, "doping_at_that_power_factor_per_cm3": {"300 K": 3e+19, "600 K": 7e+19, "900 K": 1e+20}, "seebeck_coefficient_at_that_power_factor_microvolt_per_K": {"300 K": -156, "600 K": -161, "900 K": -164}, "gap_of_these_bands_eV": 2.34}, "ground_state": {"method": "r²SCAN", "program": "dft", "energy_above_hull_meV_per_atom": 11, "magnetic_order": "none"}, "notes_on_the_results": {"notes": ["The bands are r²SCAN's, corrected by a fit to HSE06's own levels at 36 k-points. Near the edges the fit misses a point that is left out of it by about 3 meV, on average.", "The bands have a gap of 2.34 eV, against a gap of 1.75 eV in r²SCAN with spin–orbit coupling.", "Within 0.3 eV of their bottom, the conduction bands have minima at a point near k = (0, 0, 0.23) (2 valleys). Here k is in the reciprocal axes of the conventional cell. Valleys with a barrier of under 15 meV between them count as one. Where two bands cross, the interpolation can make the crossing look like a valley.", "The sums count the calculated bands' states within 1.2 eV of the band edges, with BoltzTraP2's limit on the Fermi function's argument (fd._FD_XMAX) set to 60. For the second set, our script finds the mean squared velocity at each energy in bins of 0.005 meV, on up to eight randomly shifted k-meshes.", "BoltzTraP2 interpolated the bands from 187 k-points that symmetry leaves distinct, and misses further points near the edges by about 1 meV. The crystal's lattice planes lie up to 9.3 Å apart, so each k-point near a band edge was put on a line of 16 across the zone, at right angles to those planes. As a check, the sums were repeated with lines of half as many, and with a Fourier series that is smoother from one line to the next, each time with other random shifts. That changes the given tables of Seebeck coefficients and conductivities by 4% or less, with a coefficient's size taken as at least 86 μV/K and at most 500. Any that it changes by over 5%, or doesn't give, is null, as is an axis's coefficient wherever its conductivity is. So is any mass or power factor that rests on one, or itself changes by over 10%, or whose best doping isn't settled.", "A Seebeck coefficient is also null where the Fermi level would lie over 0.5 eV beyond the gap, which wasn't calculated.", "The remaining notes are on the crystal's structure and ground state.", "Its volume ends 5% larger than in the measured structure from which it began, which is beyond the usual error."]}, "run_times": {"this_property": ["r²SCAN+SOC single point with band energies, 7 runs (18 atoms, 3×3×3 k-mesh): from 16 s (bands at 6 k-points) to 1.7 min (bands at 20 k-points) on 16 vCPUs, summing to 5.3 min.", "Gaussian-process model of a hybrid's correction to the bands, 3 runs: 1 to 2 s each on 4 vCPUs (AMD EPYC), summing to 5 s.", "HSE06+SOC single point with band energies, 5 runs (18 atoms, 18 k-points, bands at 6 k-points, light settings): 5.6 to 8.2 min each on 32 vCPUs (Intel Xeon), summing to 36 min.", "r²SCAN+SOC single point with band energies, 2 runs (18 atoms, 3×3×3 k-mesh): 92 s (bands at 53 k-points) and 4.4 min (bands at 52 k-points) on 16 vCPUs (Intel Xeon).", "BoltzTraP2, band interpolation and Boltzmann transport, 3 runs (18 atoms, 26 bands): from 38 s (187 irreducible k-points) to 51 s (135 irreducible k-points) on 4 vCPUs (AMD EPYC), summing to 2.3 min.", "BoltzTraP2, band interpolation and search for valleys (18 atoms, 26 bands, 88 irreducible k-points): 7 s on 4 vCPUs (AMD EPYC).", "Together these used 22 vCPU-hours."]}}